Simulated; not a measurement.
{"formula": "Cd3BeTe4", "space_group": "P-43m", "property": "electric field gradients and quadrupole couplings", "method": {"name": "r²SCAN+rVV10", "program": "dft", "known_error": "In our tests on 74 crystals, 83 quadrupole couplings of various elements lay typically 10% from the measured ones, and within 25% four times in five, though small ones can be far off."}, "notes": ["The gradients are for atoms at rest. Vzz is the tensor's principal value of largest size.", "Spin–orbit coupling is left out, which can move the gradients at and beside Te. In our tests it moved some heavy elements' by next to nothing, and Bi's in Bi₂Se₃ by over half.", "The remaining notes are on the crystal's structure and ground state.", "The gap in r²SCAN+rVV10 is typically 20 to 30% too narrow, by our tests.", "With spin–orbit coupling a gap in r²SCAN+rVV10 is usually too narrow, so it needn't be nearer the real one than the gap without."], "values": {"sites": {"Cd": {"Vzz_1e21_V_per_m2": 5.15, "asymmetry": 0.0, "Vzz_axis": "along ⟨100⟩"}, "Be": {"Vzz_1e21_V_per_m2": 0.0}, "Te": {"Vzz_1e21_V_per_m2": 5.06, "asymmetry": 0.0}}}, "structure": {"cell": {"a": 6.294}, "sites": [["Cd", "3c", 0, 0.5, 0.5], ["Be", "1a", 0, 0, 0], ["Te", "4e", 0.2278, 0.2278, 0.2278]], "relaxed_in": "r²SCAN+rVV10", "starting_structure": "a calculated one, made by putting other elements into a structure from the Materials Project or the Crystallography Open Database and relaxing it with the learned potential PET-OMat"}, "ground_state": {"method": "r²SCAN+rVV10", "program": "dft", "energy_above_hull_meV_per_atom": 30, "magnetic_order": "none"}, "notes_on_the_results": {"notes": ["Among the atoms of Cd, Vzz lies along 3 different directions."]}, "run_times": {"this_property": ["r²SCAN+rVV10 single point with electric field gradients (8 atoms, 256 k-points): 13 s on 4 vCPUs (AMD EPYC)."]}}